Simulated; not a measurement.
{"series": "a molecule that passivates one dangling bond and frees an H atom (at H168, a dangling bond on Si, backed by three N) in a stack of Si₃N₄ on the polar faces of GaN, by the molecule", "what_changes": "the molecule", "about": "These values are gathered from the members' own records, and the series may have further members that aren't given here. A pair of members is compared in the methods that have both. The methods disagree on it if two put it in opposite orders, each by more than any stated margin, and it's otherwise too close to tell if one is within that margin. Signs are counted likewise. A percentage is null where the mean size is within the margin. Agreement between methods doesn't show that they're right.", "quantities": [{"quantity": "the barrier from the start, in eV", "methods_and_checks": ["Plane-wave PAW DFT, with waves that fade out about a cutoff of 510 eV and end at 561, the one k-point (¼, ¼, ¼) and 0.01 eV of Gaussian smearing. A learned potential proposed each route, and r²SCAN and HSE06 each relaxed its ends and its elastic band, unless a member's note says otherwise. The other hybrids are single points on HSE06's path, and the other functionals on r²SCAN's. Each member has its own lowest route, so the partner atoms can differ, as well as what the series changes. A route has a start and an end. Each is this route's own local minimum, with the reactants or the products side by side, and their lowest form can lie well under it. A site alone was relaxed once from the clean stack's structure, with no search for lower forms. Against 10 measured activation energies of H₂'s reaction with dangling bonds and of the H's loss, with zero-point terms, HSE06 was 0.35 eV off on average (16% of their size). That missed our marks, but beat predicting no change between like cases. The others' mean misses were: HISS 0.36 eV (17%), r²SCAN 0.39 eV (18%). At the Si and Ge of a channel, its barriers counted from H₂ in the gas were on average 0.33 eV too low (21%), and its energies to free an H atom 0.48 eV too high (18%). Some of the measured barriers count from H₂ dissolved in the oxide, which could move that first error by 0.1 eV (6%) either way. Those are all in Si, SiGe, SiC or SiO₂, and no other material's, passivant's or step's energy was checked."], "members": [{"member": "HF", "note": "In HSE06 and r²SCAN the H that is given off ends bonded to N5, and not as a free atom. In HSE06 and r²SCAN the top is that of the reactants' approach, and F293–H294 breaks between later images, so no rates are given. ", "HSE06": 0.27, "HISS": 0.27, "LC-ωPBE": 0.27, "r²SCAN": 0.27, "r²SCAN+rVV10": 0.27, "RPBE": 0.26}, {"member": "H₂", "note": "In r²SCAN another route's end, with the products placed otherwise, lies 0.19 eV under this one's, so the barrier from there is that much higher.", "HSE06": 0.57, "HISS": 0.57, "LC-ωPBE": 0.59, "r²SCAN": 0.56, "r²SCAN+rVV10": 0.56, "RPBE": 0.63}, {"member": "H₂O", "note": "In HSE06 and r²SCAN the H that is given off ends bonded to N271, and not as a free atom.", "HSE06": 0.31, "HISS": 0.55, "LC-ωPBE": 0.63, "r²SCAN": 0.17, "r²SCAN+rVV10": 0.16, "RPBE": 0.0}], "agreement": {"margin": 0.05, "all methods": {"on_each_member's_sign": {"agree": 2, "disagree": 0, "too_close_to_tell": 1}, "on_each_pair's_order": {"agree": 1, "disagree": 1, "too_close_to_tell": 1}}, "HISS against HSE06": {"on_each_member's_sign": {"agree": 3, "disagree": 0}, "on_each_pair's_order": {"agree": 1, "disagree": 0, "too_close_to_tell": 2}, "mean_difference": 0.08, "mean_absolute_difference_as_percent_of_the_mean_size": 20.9, "mean_absolute_difference_in_changes_between_members_as_percent_of_their_mean_size": 80.0}, "LC-ωPBE against HSE06": {"on_each_member's_sign": {"agree": 3, "disagree": 0}, "on_each_pair's_order": {"agree": 1, "disagree": 0, "too_close_to_tell": 2}, "mean_difference": 0.113, "mean_absolute_difference_as_percent_of_the_mean_size": 29.6, "mean_absolute_difference_in_changes_between_members_as_percent_of_their_mean_size": 106.7}, "r²SCAN against HSE06": {"on_each_member's_sign": {"agree": 3, "disagree": 0}, "on_each_pair's_order": {"agree": 2, "disagree": 0, "too_close_to_tell": 1}, "mean_difference": -0.05, "mean_absolute_difference_as_percent_of_the_mean_size": 13.0, "mean_absolute_difference_in_changes_between_members_as_percent_of_their_mean_size": 46.7}, "r²SCAN+rVV10 against HSE06": {"on_each_member's_sign": {"agree": 3, "disagree": 0}, "on_each_pair's_order": {"agree": 2, "disagree": 0, "too_close_to_tell": 1}, "mean_difference": -0.0533, "mean_absolute_difference_as_percent_of_the_mean_size": 13.9, "mean_absolute_difference_in_changes_between_members_as_percent_of_their_mean_size": 50.0}, "RPBE against HSE06": {"on_each_member's_sign": {"agree": 2, "disagree": 0, "too_close_to_tell": 1}, "on_each_pair's_order": {"agree": 2, "disagree": 0, "too_close_to_tell": 1}, "mean_difference": -0.0867, "mean_absolute_difference_as_percent_of_the_mean_size": 33.0, "mean_absolute_difference_in_changes_between_members_as_percent_of_their_mean_size": 123.3}}}, {"quantity": "the top's height over the separated reactants, with the site neutral, any molecule in the gas and any carrier at the band edge of GaN, in eV", "methods_and_checks": ["Plane-wave PAW DFT, with waves that fade out about a cutoff of 510 eV and end at 561, the one k-point (¼, ¼, ¼) and 0.01 eV of Gaussian smearing. A learned potential proposed each route, and r²SCAN and HSE06 each relaxed its ends and its elastic band, unless a member's note says otherwise. The other hybrids are single points on HSE06's path, and the other functionals on r²SCAN's. Each member has its own lowest route, so the partner atoms can differ, as well as what the series changes. A route has a start and an end. Each is this route's own local minimum, with the reactants or the products side by side, and their lowest form can lie well under it. A site alone was relaxed once from the clean stack's structure, with no search for lower forms. Against 10 measured activation energies of H₂'s reaction with dangling bonds and of the H's loss, with zero-point terms, HSE06 was 0.35 eV off on average (16% of their size). That missed our marks, but beat predicting no change between like cases. The others' mean misses were: HISS 0.36 eV (17%), r²SCAN 0.39 eV (18%). At the Si and Ge of a channel, its barriers counted from H₂ in the gas were on average 0.33 eV too low (21%), and its energies to free an H atom 0.48 eV too high (18%). Some of the measured barriers count from H₂ dissolved in the oxide, which could move that first error by 0.1 eV (6%) either way. Those are all in Si, SiGe, SiC or SiO₂, and no other material's, passivant's or step's energy was checked."], "members": [{"member": "HF", "note": "In HSE06 and r²SCAN the H that is given off ends bonded to N5, and not as a free atom. In HSE06 and r²SCAN the top is that of the reactants' approach, and F293–H294 breaks between later images, so no rates are given. ", "HSE06": 0.18, "HISS": 0.09, "LC-ωPBE": 0.11, "r²SCAN": -0.04, "r²SCAN+rVV10": -0.24, "RPBE": 0.62}, {"member": "H₂", "note": "In r²SCAN another route's end, with the products placed otherwise, lies 0.19 eV under this one's, so the barrier from there is that much higher.", "HSE06": 0.76, "HISS": 0.7, "LC-ωPBE": 0.73, "r²SCAN": 0.68, "r²SCAN+rVV10": 0.56, "RPBE": 1.12}, {"member": "H₂O", "note": "In HSE06 and r²SCAN the H that is given off ends bonded to N271, and not as a free atom.", "HSE06": 1.02, "HISS": 1.15, "LC-ωPBE": 1.27, "r²SCAN": 0.68, "r²SCAN+rVV10": 0.42, "RPBE": 1.36}], "agreement": {"margin": 0.05, "all methods": {"on_each_member's_sign": {"agree": 2, "disagree": 1}, "on_each_pair's_order": {"agree": 2, "disagree": 1}}, "HISS against HSE06": {"on_each_member's_sign": {"agree": 3, "disagree": 0}, "on_each_pair's_order": {"agree": 3, "disagree": 0}, "mean_difference": -0.00667, "mean_absolute_difference_as_percent_of_the_mean_size": 14.3, "mean_absolute_difference_in_changes_between_members_as_percent_of_their_mean_size": 26.2}, "LC-ωPBE against HSE06": {"on_each_member's_sign": {"agree": 3, "disagree": 0}, "on_each_pair's_order": {"agree": 3, "disagree": 0}, "mean_difference": 0.05, "mean_absolute_difference_as_percent_of_the_mean_size": 17.9, "mean_absolute_difference_in_changes_between_members_as_percent_of_their_mean_size": 38.1}, "r²SCAN against HSE06": {"on_each_member's_sign": {"agree": 2, "disagree": 0, "too_close_to_tell": 1}, "on_each_pair's_order": {"agree": 2, "disagree": 0, "too_close_to_tell": 1}, "mean_difference": -0.213, "mean_absolute_difference_as_percent_of_the_mean_size": 32.7, "mean_absolute_difference_in_changes_between_members_as_percent_of_their_mean_size": 31.0}, "r²SCAN+rVV10 against HSE06": {"on_each_member's_sign": {"agree": 2, "disagree": 1}, "on_each_pair's_order": {"agree": 2, "disagree": 1}, "mean_difference": -0.407, "mean_absolute_difference_as_percent_of_the_mean_size": 62.2, "mean_absolute_difference_in_changes_between_members_as_percent_of_their_mean_size": 47.6}, "RPBE against HSE06": {"on_each_member's_sign": {"agree": 3, "disagree": 0}, "on_each_pair's_order": {"agree": 3, "disagree": 0}, "mean_difference": 0.38, "mean_absolute_difference_as_percent_of_the_mean_size": 58.2, "mean_absolute_difference_in_changes_between_members_as_percent_of_their_mean_size": 11.9}}}, {"quantity": "the reaction energy between the separated reactants and products, in eV", "methods_and_checks": ["Plane-wave PAW DFT, with waves that fade out about a cutoff of 510 eV and end at 561, the one k-point (¼, ¼, ¼) and 0.01 eV of Gaussian smearing. A learned potential proposed each route, and r²SCAN and HSE06 each relaxed its ends and its elastic band, unless a member's note says otherwise. The other hybrids are single points on HSE06's path, and the other functionals on r²SCAN's. Each member has its own lowest route, so the partner atoms can differ, as well as what the series changes. A route has a start and an end. Each is this route's own local minimum, with the reactants or the products side by side, and their lowest form can lie well under it. A site alone was relaxed once from the clean stack's structure, with no search for lower forms. Against 10 measured activation energies of H₂'s reaction with dangling bonds and of the H's loss, with zero-point terms, HSE06 was 0.35 eV off on average (16% of their size). That missed our marks, but beat predicting no change between like cases. The others' mean misses were: HISS 0.36 eV (17%), r²SCAN 0.39 eV (18%). At the Si and Ge of a channel, its barriers counted from H₂ in the gas were on average 0.33 eV too low (21%), and its energies to free an H atom 0.48 eV too high (18%). Some of the measured barriers count from H₂ dissolved in the oxide, which could move that first error by 0.1 eV (6%) either way. Those are all in Si, SiGe, SiC or SiO₂, and no other material's, passivant's or step's energy was checked."], "members": [{"member": "HF", "note": "In HSE06 and r²SCAN the H that is given off ends bonded to N5, and not as a free atom. In HSE06 and r²SCAN the top is that of the reactants' approach, and F293–H294 breaks between later images, so no rates are given. ", "HSE06": -0.65, "HISS": -0.83, "LC-ωPBE": -0.84, "r²SCAN": -0.77, "r²SCAN+rVV10": -0.87, "RPBE": -0.23}, {"member": "H₂", "note": "In r²SCAN another route's end, with the products placed otherwise, lies 0.19 eV under this one's, so the barrier from there is that much higher.", "HSE06": 0.58, "HISS": 0.49, "LC-ωPBE": 0.48, "r²SCAN": 0.7, "r²SCAN+rVV10": 0.67, "RPBE": 0.86}], "agreement": {"margin": 0.05, "all methods": {"on_each_member's_sign": {"agree": 2, "disagree": 0}, "on_each_pair's_order": {"agree": 1, "disagree": 0}}, "HISS against HSE06": {"on_each_member's_sign": {"agree": 2, "disagree": 0}, "on_each_pair's_order": {"agree": 1, "disagree": 0}, "mean_difference": -0.135, "mean_absolute_difference_as_percent_of_the_mean_size": 22.0, "mean_absolute_difference_in_changes_between_members_as_percent_of_their_mean_size": 7.3}, "LC-ωPBE against HSE06": {"on_each_member's_sign": {"agree": 2, "disagree": 0}, "on_each_pair's_order": {"agree": 1, "disagree": 0}, "mean_difference": -0.145, "mean_absolute_difference_as_percent_of_the_mean_size": 23.6, "mean_absolute_difference_in_changes_between_members_as_percent_of_their_mean_size": 7.3}, "r²SCAN against HSE06": {"on_each_member's_sign": {"agree": 2, "disagree": 0}, "on_each_pair's_order": {"agree": 1, "disagree": 0}, "mean_difference": 0.0, "mean_absolute_difference_as_percent_of_the_mean_size": 19.5, "mean_absolute_difference_in_changes_between_members_as_percent_of_their_mean_size": 19.5}, "r²SCAN+rVV10 against HSE06": {"on_each_member's_sign": {"agree": 2, "disagree": 0}, "on_each_pair's_order": {"agree": 1, "disagree": 0}, "mean_difference": -0.065, "mean_absolute_difference_as_percent_of_the_mean_size": 25.2, "mean_absolute_difference_in_changes_between_members_as_percent_of_their_mean_size": 25.2}, "RPBE against HSE06": {"on_each_member's_sign": {"agree": 2, "disagree": 0}, "on_each_pair's_order": {"agree": 1, "disagree": 0}, "mean_difference": 0.35, "mean_absolute_difference_as_percent_of_the_mean_size": 56.9, "mean_absolute_difference_in_changes_between_members_as_percent_of_their_mean_size": 11.4}}}]}